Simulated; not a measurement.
{"formula": "PbSn2As2", "space_group": "R-3m", "property": "plasma frequency and Fermi velocity", "method": {"name": "r²SCAN+rVV10", "program": "The DFT code and BoltzTraP2 26.3.1", "known_error": "In our tests on 28 metals, its plasma frequencies missed the measured ones by 13% in the median and were mostly too high, most of all in the magnets Fe and FeSn, at 1.7 and 2.6 times the measured."}, "notes": ["BoltzTraP2 interpolated the bands from 512 irreducible k-points. The sums over the Fermi surface are at 300 K, without spin–orbit coupling. The plasma frequency is Drude's, unscreened. All electrons are taken to have one mean free path λ, which isn't calculated. Correlations that make electrons heavier are left out."], "structure": {"cell": {"a": 4.135, "c": 26.61}, "sites": [["Pb", "3a", 0, 0, 0], ["Sn", "6c", 0, 0, 0.2081], ["As", "6c", 0, 0, 0.4055]], "relaxed_in": "r²SCAN+rVV10", "starting_structure": "a calculated one from the Alexandria database"}, "values": {"plasma_frequency_eV": 4.51, "rms_fermi_velocity_1e5_m_per_s": 8.92, "resistivity_times_mean_free_path_1e-16_ohm_m2": 23.0, "lowest_plasma_frequency_eV": 4.15, "highest_plasma_frequency_eV": 5.15, "resistivity_times_mean_free_path_along_best_axis_1e-16_ohm_m2": 18.6, "resistivity_times_mean_free_path_along_worst_axis_1e-16_ohm_m2": 26.0}, "ground_state": {"method": "r²SCAN+rVV10", "program": "dft", "energy_above_hull_meV_per_atom": 0, "magnetic_order": "none"}, "notes_on_the_results": {"notes": ["The plasma frequency is 4.15 eV in the ab plane and 5.15 along c, with a root mean square of 4.51. On their own k-mesh, these sums have 0.26 states per eV and atom at the Fermi level.", "The resistivity times λ is 26.0 × 10⁻¹⁶ Ω m² in the ab plane and 18.6 along c, with a harmonic mean of 23.0."]}, "run_times": {"this_property": ["r²SCAN+rVV10 single point with band energies (5 atoms, 432 k-points, bands at 80 k-points): 18 s on 4 vCPUs (Intel Xeon).", "r²SCAN+rVV10 single point with band energies, 4 runs (5 atoms, 432 k-points): from 5 s (bands at 512 k-points) to 7 s (bands at 320 k-points) on 16 vCPUs, summing to 25 s.", "BoltzTraP2, band interpolation and Boltzmann transport, 3 runs (5 atoms, 4 bands): from 10 s (80 irreducible k-points) to 13 s (512 irreducible k-points) on 4 vCPUs (Intel Xeon), summing to 33 s.", "Together these used 10 vCPU-minutes."]}}